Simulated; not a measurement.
{"formula": "CsCu2I3", "space_group": "Cmcm", "property": "an insulator's quasiparticle gap, with spin–orbit coupling", "method": {"name": "G₀W₀ with spin–orbit coupling, starting from the crystal as relaxed in r²SCAN+rVV10", "program": "dft", "run_in": "G₀W₀ with spin–orbit coupling", "as_run": ["G₀W₀ from r²SCAN, by the DFT code, on the structure that r²SCAN+rVV10 relaxed in the DFT code, with the screening's full dependence on frequency and without phonons. Each band edge is then moved as spin–orbit coupling moves it in r²SCAN."], "by_quantity": ["band gap, least direct gap: G₀W₀ from r²SCAN, plus r²SCAN's shift by spin–orbit coupling"], "in_general": "One step of many-body perturbation theory corrects the band edges, usually r²SCAN's. With elements beyond Ni, each then moves as spin–orbit coupling moves it in r²SCAN. Excitons and phonons are left out. On 23 heavy-atom crystals it missed measured gaps by 0.2 eV on average and 0.9 at worst, mostly too wide. Beyond those, CsF's was 0.8 too narrow. Those tests extrapolated the basis, where this calculation takes the DFT code's correction for it, and their errors needn't hold where compact d or f levels form a band edge. The DFT code calculates the quasiparticle levels, and r²SCAN's with and without the coupling. Our own scripts extrapolate the first in k-points, apply the DFT code's correction for the incomplete basis, interpolate them onto the crystal's denser bands, and add the coupling's effect.", "caveats": ["No parameter was fitted to measurement, but r²SCAN is G₀W₀'s usual start here because it came nearest to measured gaps in tests, which may have included this crystal."]}, "notes": ["G₀W₀ from r²SCAN, by the DFT code, on the structure that r²SCAN+rVV10 relaxed in the DFT code, with the screening's full dependence on frequency and without phonons. Each band edge is then moved as spin–orbit coupling moves it in r²SCAN."], "caution": "Some of these results are doubtful; see the notes after them.", "values": {"band_gap_by_G₀W₀_plus_r²SCAN's_shift_by_spin–orbit_coupling_in_eV": 3.73, "least_direct_gap_by_G₀W₀_plus_r²SCAN's_shift_by_spin–orbit_coupling_in_eV": 3.73, "excess_of_the_least_direct_gap_over_the_band_gap_by_G₀W₀_plus_r²SCAN's_shift_by_spin–orbit_coupling_in_eV": 0}, "structure": {"cell": {"a": 10.077, "b": 13.066, "c": 6.178}, "sites": [["Cs", "4c", 0, 0.1625, 0.25], ["Cu", "8e", 0.3709, 0, 0], ["I", "4c", 0, 0.63, 0.25], ["I", "8g", 0.2219, 0.8846, 0.25]], "relaxed_in": "r²SCAN+rVV10", "starting_structure": "a measured one from the Crystallography Open Database"}, "notes_on_the_results": {"notes": ["Band gap in G₀W₀, with spin–orbit coupling: 3.73 eV, direct, at Γ. Without the coupling the band gap is 3.79 eV. The steps and the error that follow are of that gap.", "In r²SCAN without rVV10, G₀W₀'s two edge states lie 2.40 eV apart. With bare exact exchange in place of r²SCAN's exchange and correlation they would lie 11.6 eV apart, so screening takes back 7.8 eV. The quasiparticles' weights Z are 0.74 at the top and 0.82 at the bottom.", "Convergence: 16 k-points, with the screening and the empty bands cut off at 100 eV, give an unconverged 3.25 eV between the final edge states. Extrapolating the mesh, from 9 and 16 points, changes that by +0.02 eV. The DFT code's own correction for the incomplete basis, taken from two further runs on that finer mesh, one without it and one with it and with the program's own choice of bands and screening cutoff, changes those states' separation by +0.53 eV. The numerical error is about ±0.25 eV, mostly from the basis. That error's share from the basis isn't measured for this crystal, but is taken as 40% of the correction, and at least 0.25 eV.", "The compact d levels of Cu converge very slowly with the basis in GW, so where they form a band edge, the gap rests on the DFT code's correction for that basis, and may be off by a few tenths of an eV."], "on_the_method": {"caveats": ["The compact d levels of Cu converge very slowly with the basis in GW, so where they form a band edge, the gap rests on the DFT code's correction for that basis, and may be off by a few tenths of an eV.", "The numerical error is about ±0.25 eV, mostly from the basis. That error's share from the basis isn't measured for this crystal, but is taken as 40% of the correction, and at least 0.25 eV."], "uncertainty_of_the_calculation": {"band gap": "0.25 eV"}}}, "run_times": {"this_calculation": ["G₀W₀@r²SCAN quasiparticle energies with their ground state, 2 runs (12 atoms, 1,021 bands, 100 eV screening cutoff): 14 s (9 k-points) and 34 s (16 k-points) on 16 vCPUs.", "G₀W₀@r²SCAN quasiparticle energies without the basis correction, with their ground state (12 atoms, 16 k-points, 1,021 bands, 100 eV screening cutoff): 37 s on 16 vCPUs (Intel Xeon).", "G₀W₀@r²SCAN quasiparticle energies with the basis correction, with their ground state (12 atoms, 16 k-points, 614 bands, 100 eV screening cutoff): 34 s on 16 vCPUs (Intel Xeon).", "r²SCAN+rVV10 single point with band energies (12 atoms, 24 k-points, bands at 3 k-points): 11 s on 4 vCPUs (Intel Xeon 6975P-C).", "r²SCAN single point, 2 runs (12 atoms): 17 s (24 k-points) and 27 s (90 k-points) on 4 vCPUs (Intel Xeon).", "r²SCAN single point with band energies, 2 runs (12 atoms, 24 k-points): 17 s (bands at 9 k-points) and 23 s (bands at 33 k-points) on 4 vCPUs (Intel Xeon).", "r²SCAN+SOC single point with band energies (12 atoms, 24 k-points, with a search for the band edges over many further k-points): 3 s on one H100 GPU.", "Together these used 38 vCPU-minutes and 3 s of an H100."]}}